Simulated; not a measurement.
{"formula": "TaV2Ga", "space_group": "P4/mmm", "property": "orbital make-up of the electronic states", "method": {"name": "r²SCAN, with Löwdin's projections of the states", "program": "our DFT code", "known_error": "In our tests on 61 crystals, our DFT code and VASP agreed within 0.05 eV on a centre and 1 point on a share nine times in ten, but another choice of orbitals often changes a share by 10 to 60% of itself, and typically moves a centre by 0.1 eV, or by 0.3 for an early metal's d and 0.7 for a metal's p."}, "notes": ["Our DFT code projects the states on free atoms' orbitals, made orthogonal by Löwdin's method, and our own script averages over energy, so counts and shares are approximate.", "A shell's centre is the mean energy of the middle 80% of its filled states, over all its element's atoms, and its marks are the means around their 10% and 90% points. Its count includes its share of the bonds, so a formally empty shell has one too.", "Energies are from the Fermi level, and states are counted down to −17 eV. A shell may have gaps between its marks, so its centre is a mean and needn't be a level. Weight in a distant band can pull a mark far out, and the centre too.", "Densities of states are of both spins, and are converged to about 5%, except beside narrow peaks and in dips. Those at the Fermi level are averaged over about 0.1 eV, so beside a steep edge they take in its tail.", "The rest of the states lies in shells that aren't named, such as most elements' outer s, or in no orbital, as between the atoms. Most metals' empty p shells aren't projected on, so their neighbours' counts and shares take in part of that weight.", "These states are calculated without spin–orbit coupling, which would split Ta 5d.", "The remaining notes are on the crystal's structure and ground state.", "r²SCAN can give a metal moments that are too large, or that the real one lacks, and can choose the wrong order.", "r²SCAN's large moments on V made several metals' volumes over 5% too large in our tests."], "values": {"filled_shells": {"Ta 5d": {"electrons_per_atom": 4.2, "centre_eV": -2.18, "lower_mark_eV": -4.4, "upper_mark_eV": -0.8}, "V 3d": {"electrons_per_atom": 3.9, "centre_eV": -1.77, "lower_mark_eV": -3.7, "upper_mark_eV": -0.6}, "Ga 4s": {"electrons_per_atom": 1.1, "centre_eV": -7.25, "lower_mark_eV": -8.7, "upper_mark_eV": -4.3}, "Ga 4p": {"electrons_per_atom": 2.6, "centre_eV": -2.99, "lower_mark_eV": -5.6, "upper_mark_eV": -0.9}}, "states_at_the_fermi_level_per_eV_per_atom": 0.3, "mean_states_per_eV_per_atom_in_ranges_from_the_fermi_level": {"−1.5 to 0 eV": 0.92, "−0.3 to 0 eV": 0.31, "0 to 0.3 eV": 0.39, "0 to 1.5 eV": 0.81}, "shares_at_the_fermi_level_percent": {"V 3d": 54, "Ta 5d": 31, "Ga 4p": 2, "the rest": 12}, "states_at_the_fermi_level_per_eV_per_atom_of_its_element": {"Ta 5d": 0.38, "V 3d": 0.32, "Ga 4s": 0.001, "Ga 4p": 0.03}}, "structure": {"cell": {"a": 4.271, "c": 3.327}, "sites": [["Ta", "1a", 0, 0, 0], ["V", "2e", 0, 0.5, 0.5], ["Ga", "1c", 0.5, 0.5, 0]], "relaxed_in": "r²SCAN", "starting_structure": "a calculated one from the Alexandria database"}, "ground_state": {"method": "r²SCAN", "program": "our DFT code", "energy_above_hull_meV_per_atom": 42, "magnetic_order": "antiferromagnetic"}, "notes_on_the_results": {"notes": ["Within 1.5 eV of the Fermi level the density of states, per eV and atom and averaged over about 0.1 eV, is highest (1.65) at −0.90 eV. It stays above half of that from −1.18 to −0.53 eV. Within 1.5 eV of the Fermi level it is lowest (0.30) at +0.05 eV."]}, "run_times": {"this_property": ["Our DFT code, r²SCAN single point with density of states (8 atoms, 384 k-points, 2,250-point k-mesh for the density of states, spin-polarised): 31 s on 16 vCPUs (Intel Xeon)."]}}